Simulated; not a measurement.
{"formula": "Ta3TeI4Cl3", "space_group": "P3m1", "property": "orbital make-up of the electronic states", "method": {"name": "r²SCAN+rVV10, with Löwdin's projections of the states", "program": "our DFT code", "known_error": "In our tests on 61 crystals, our DFT code and VASP agreed within 0.05 eV on a centre and 1 point on a share nine times in ten, but another choice of orbitals often changes a share by 10 to 60% of itself, and typically moves a centre by 0.1 eV, or by 0.3 for an early metal's d and 0.7 for a metal's p."}, "notes": ["Our DFT code projects the states on free atoms' orbitals, made orthogonal by Löwdin's method, and our own script averages over energy, so counts and shares are approximate.", "A shell's centre is the mean energy of the middle 80% of its filled states, over all its element's atoms, and its marks are the means around their 10% and 90% points. Its count includes its share of the bonds, so a formally empty shell has one too.", "Energies are from the valence-band top, and states are counted down to −17 eV. A shell may have gaps between its marks, so its centre is a mean and needn't be a level. Weight in a distant band can pull a mark far out, and the centre too.", "The shares of the highest filled and the lowest empty state are means over any states that are degenerate with them. Those within 0.3 eV can differ, since a flatter band nearby can outweigh that state.", "The rest of the states lies in shells that aren't named, such as most elements' outer s, or in no orbital, as between the atoms. Most metals' empty p shells aren't projected on, so their neighbours' counts and shares take in part of that weight.", "These states are calculated without spin–orbit coupling, which would split I 5p, Ta 5d and Te 5p."], "caution": "The crystal's structure or ground state is in some doubt; see the notes after the results.", "values": {"filled_shells": {"Ta 5d": {"electrons_per_atom": 3.8, "centre_eV": -2.38, "lower_mark_eV": -6.5, "upper_mark_eV": -0.1}, "Te 5s": {"electrons_per_atom": 1.8, "centre_eV": -10.85, "lower_mark_eV": -11.1, "upper_mark_eV": -6.2}, "Te 5p": {"electrons_per_atom": 4.1, "centre_eV": -2.51, "lower_mark_eV": -4.8, "upper_mark_eV": -0.8}, "I 5p": {"electrons_per_atom": 5.2, "centre_eV": -2.9, "lower_mark_eV": -4.8, "upper_mark_eV": -1.2}, "Cl 3p": {"electrons_per_atom": 5.2, "centre_eV": -5.19, "lower_mark_eV": -6.2, "upper_mark_eV": -3.2}}, "shares_within_0.3_eV_of_the_valence_band_top_percent": {"Ta 5d": 78, "I 5p": 10, "Te 5p": 7, "Cl 3p": 3, "the rest": 3}, "shares_within_0.3_eV_of_the_conduction_band_bottom_percent": {"Ta 5d": 71, "Cl 3p": 16, "I 5p": 7, "Te 5p": 2, "the rest": 4}, "shares_of_the_highest_filled_state_percent": {"Ta 5d": 78, "I 5p": 10, "Te 5p": 5, "Cl 3p": 2, "the rest": 4}, "shares_of_the_lowest_empty_state_percent": {"Ta 5d": 72, "Cl 3p": 16, "I 5p": 6, "Te 5p": 1, "the rest": 5}}, "structure": {"cell": {"a": 7.432, "c": 6.725}, "sites": [["Ta", "3d", 0.1295, 0.8705, 0], ["Te", "1a", 0, 0, 0.3165], ["I", "1b", "1/3", "2/3", 0.7656], ["I", "3d", 0.5026, 0.4974, 0.225], ["Cl", "3d", 0.8432, 0.1568, 0.7695]], "relaxed_in": "r²SCAN+rVV10", "starting_structure": "a calculated one, made by putting other elements into a structure from the Materials Project or the Crystallography Open Database and relaxing it with the learned potential PET-OMat"}, "ground_state": {"method": "r²SCAN+rVV10", "program": "our DFT code", "energy_above_hull_meV_per_atom": 6, "magnetic_order": "none"}, "notes_on_the_results": {"notes": ["The remaining notes are on the crystal's structure and ground state.", "At its size, the gap in r²SCAN+rVV10 is typically 20 to 40% too narrow, by our tests, and can be under half the real one."]}, "run_times": {"this_property": ["Our DFT code, r²SCAN+rVV10 single point with density of states (11 atoms, 5×5×5 k-mesh, 9×9×9 k-mesh for the density of states): 29 s on 16 vCPUs (AMD EPYC)."]}}